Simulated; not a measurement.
{"formula": "La2CuNiO6", "space_group": "R-3", "property": "orbital make-up of the electronic states", "method": {"name": "r²SCAN+U (U = 3 eV on Cu and 2.4 eV on Ni), with Löwdin's projections of the states", "program": "our DFT code", "known_error": "In our tests on eleven compounds of Cr to Ni, VASP's U, which acts on other orbitals than our DFT code's, gave the d states 1 to 9 points more of the valence edge, in one made the lowest empty state another band's, and moved the d states' centre up by up to 0.4 eV and the anion's p down by up to 0.6 in the five where those were compared, while another choice of orbitals often changes a share by 10 to 60% of itself."}, "notes": ["Our DFT code projects the states on free atoms' orbitals, made orthogonal by Löwdin's method, and our own script averages over energy, so counts and shares are approximate.", "A shell's centre is the mean energy of the middle 80% of its filled states, over all its element's atoms, and its marks are the means around their 10% and 90% points. Its count includes its share of the bonds, so a formally empty shell has one too.", "What a shell has below the lowest energy that is counted, as in the 2s bands of N, O and F, is left out, so its count can be short.", "Energies are from the Fermi level, and states are counted down to −12 eV. A shell may have gaps between its marks, so its centre is a mean and needn't be a level. Weight in a distant band can pull a mark far out, and the centre too.", "The U lowers the filled states of the shell that it acts on and raises the empty ones, so these figures depend on its size.", "Densities of states are of both spins, and are converged to about 5%, except beside narrow peaks and in dips. Those at the Fermi level are averaged over about 0.1 eV, so beside a steep edge they take in its tail.", "The rest of the states lies in shells that aren't named, such as most elements' outer s, or in no orbital, as between the atoms. Most metals' empty p shells aren't projected on, so their neighbours' counts and shares take in part of that weight.", "The d shell of La is wide enough to take in part of the neighbours' states, so its weight in the filled states and at the Fermi level can be too high.", "The f shell of La is empty in the free atom, so its count is mixed in from other states, and its weight in the filled states and at the Fermi level depends much on the projection.", "The remaining notes are on the crystal's structure and ground state.", "r²SCAN+U can choose the wrong magnetic order, or give one to a crystal that really has none."], "caution": "The crystal's structure or ground state is in some doubt; see the notes after the results.", "structure": {"cell": {"a": 5.492, "c": 13.134}, "sites": [["La", "6c", 0, 0, 0.2504], ["Cu", "3a", 0, 0, 0], ["Ni", "3b", 0, 0, 0.5], ["O", "18f", -0.0078, 0.4422, 0.7511]], "relaxed_in": "r²SCAN+U (U = 3 eV on Cu and 2.4 eV on Ni)", "starting_structure": "a calculated one from the Alexandria database"}, "values": {"filled_shells": {"La 5d": {"electrons_per_atom": 1.1, "centre_eV": -2.96, "lower_mark_eV": -5.3, "upper_mark_eV": -1.2}, "La 4f": {"electrons_per_atom": 0.2, "centre_eV": -2.11, "lower_mark_eV": -4.8, "upper_mark_eV": -1.0}, "Cu 3d": {"electrons_per_atom": 9.0, "centre_eV": -4.2, "lower_mark_eV": -6.0, "upper_mark_eV": -1.4}, "Ni 3d": {"electrons_per_atom": 8.0, "centre_eV": -3.45, "lower_mark_eV": -5.3, "upper_mark_eV": -1.1}, "O 2p": {"electrons_per_atom": 4.9, "centre_eV": -2.65, "lower_mark_eV": -5.4, "upper_mark_eV": -0.9}}, "states_at_the_fermi_level_per_eV_per_atom": 0.14, "mean_states_per_eV_per_atom_in_ranges_from_the_fermi_level": {"−1.5 to 0 eV": 0.85, "−0.3 to 0 eV": 0.18, "0 to 0.3 eV": 0.12, "0 to 1.5 eV": 0.11}, "shares_at_the_fermi_level_percent": {"O 2p": 51, "Ni 3d": 21, "Cu 3d": 20, "La 5d": 1, "the rest": 6}, "states_at_the_fermi_level_per_eV_per_atom_of_its_element": {"La 5d": 0.01, "La 4f": 0.003, "Cu 3d": 0.28, "Ni 3d": 0.29, "O 2p": 0.11}}, "ground_state": {"method": "r²SCAN+U", "program": "our DFT code", "energy_above_hull_meV_per_atom": 23, "magnetic_order": "ferrimagnetic"}, "notes_on_the_results": {"notes": ["Within 1.5 eV of the Fermi level the density of states, per eV and atom and averaged over about 0.1 eV, is highest (1.70) at −1.30 eV. It stays above half of that from −2.23 to −0.78 eV, which reaches beyond those 1.5 eV. Within 1.5 eV of the Fermi level it is lowest (0.072) at +0.90 eV.", "The remaining notes are on the crystal's structure and ground state.", "The electrons with a U may settle in several states, and this is the lowest that a search found in this cell.", "The crystal comes out as a metal with its U, which suits insulators: a U favours moments, and an order of charges or orbitals that would open a gap can be missed."]}, "run_times": {"this_property": ["Our DFT code, r²SCAN+U single point with density of states (10 atoms, 8×8×8 k-mesh, 15×15×15 k-mesh for the density of states, spin-polarised): 3.0 min on 16 vCPUs (AMD EPYC)."]}}